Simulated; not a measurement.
{"formula": "Sc6ZnIn", "space_group": "P4/mmm", "property": "a calculation that gave no result", "of": {"calculation": "magnetocrystalline anisotropy", "settings": {"functional": "r2SCAN", "self-consistent": false}}, "method": {"name": "magnetocrystalline anisotropy, for the crystal as relaxed in r²SCAN", "program": "dft"}, "notes": ["The remaining notes are on the crystal's structure and ground state.", "r²SCAN can give a metal moments that are too large, or that the real one lacks, and can choose the wrong order."], "caution": "The crystal's structure or ground state is in some doubt; see the notes after the results.", "structure": {"cell": {"a": 4.471, "c": 8.875}, "sites": [["Sc", "1a", 0, 0, 0], ["Sc", "1b", 0, 0, 0.5], ["Sc", "4i", 0, 0.5, 0.2419], ["Zn", "1c", 0.5, 0.5, 0], ["In", "1d", 0.5, 0.5, 0.5]], "relaxed_in": "r²SCAN", "starting_structure": "a calculated one from the Alexandria database"}, "ground_state": {"method": "r²SCAN", "program": "dft", "energy_above_hull_meV_per_atom": 69, "magnetic_order": "ferromagnetic", "kind_of_order_is_decided_in_this_method": false}, "notes_on_the_results": {"notes": ["The anisotropy is not settled, since the spins' response to spin–orbit coupling could not be solved.", "The remaining notes are on the crystal's structure and ground state.", "The magnetic order is undecided, since the lowest states are too close to rank with confidence."]}, "run_times": {"this_calculation": ["r²SCAN single point with force-theorem magnetic anisotropy, stopped by an error (8 atoms, 216 k-points, spin-polarised): 25 s on 16 vCPUs (AMD EPYC)."]}}